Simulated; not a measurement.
{"material": "amorphous Ta₄₈Te₅₂ oxide", "family": "optical oxide films and glasses", "design": {"base": "Te", "second": "Ta", "second_percent": 48, "third": null, "third_percent": 0, "fourth": null, "fourth_percent": 0}, "nominal_atomic_percent": {"O": 69.14, "Ta": 14.81, "Te": 16.05}, "method": "One cell of this glass, which learned potentials quenched from the melt and DFT then relaxed. One cell's values scatter about the glass's. Springs kept the hot anions from pairing. So fast a quench leaves more disorder than a real glass has, and the composition may really crystallise or unmix. VASP then calculated the cells in r²SCAN+rVV10 at one k-point, without spin. A cell counts as relaxed if no force is over 0.15 eV/Å. A learned potential proposes how the ions follow a strain or a field, and directions in which it slides are pinned. That can leave one cell's modulus a fifth too high. The moduli are Voigt's averages, an upper bound. Neighbours are counted within 1.32 times the cation's usual distance to its three nearest anions, and their means are over the cations. The mean bond length averages each kind of bond's median. The formation energy is from the elements' crystals and molecules, whose runs had their own cutoff and k-meshes, with no correction. The electrons' responses are plain r²SCAN's. The spectrum is of independent electrons on a finer mesh, with the empty bands raised by HSE06's shift. Tauc's line is fitted where α is 30,000 to 200,000 per cm, and no gap is given where it ends well below the cells' lowest transitions. The index is at 633 nm, from ε∞ in a finite field, with that spectrum's dispersion.", "check_against_measurements": {"summary": "Against measurements on dense films and bulk glasses of oxides and oxynitrides, this method's mean error, and its root-mean-square error in a change, were: density 1% low and 5% (45 cases); Young's modulus 18% low and 21% (29 cases); index 1% high and 3% (34 cases); dielectric constant κ 3% low and 37% (76 cases); Tauc gap 13% low and 23% (31 cases, and 1 with no value). Over amorphous materials of all sorts, they were 1% high and 2% for 50 bond lengths, and 1% high and 13% for 53 coordination numbers. No formation energy or thermal conductivity was compared.", "properties": {"density": {"bar": "met", "least_change_taken_as_resolved": "12%"}, "Young's modulus": {"bar": "missed, with an error in a change of 21% (23% among films), against a bar of 11% and 64% for predicting no change", "least_change_taken_as_resolved": "26%"}, "refractive index": {"bar": "missed, with an error in a change of 4.1% among films, against a bar of 3.5% and 19% for predicting no change", "least_change_taken_as_resolved": "7%"}, "dielectric constant κ": {"bar": "missed, with an error in a change of 37% (45% among films), against a bar of 15% and 90% for predicting no change", "least_change_taken_as_resolved": "57%"}, "Tauc gap": {"bar": "missed, with an error in a change of 23%, against a bar of 9% and 39% for predicting no change", "least_change_taken_as_resolved": "26%"}, "mean bond length": {"bar": "missed, with an error in a change of 2.7% among films, against a bar of 2% and 22% for predicting no change", "least_change_taken_as_resolved": "4%"}, "mean coordination number": {"bar": "missed, with an error in a change of 13% (15% among films), against a bar of 10% and 69% for predicting no change", "least_change_taken_as_resolved": "17%"}}}, "atoms_in_the_cell": {"O": 67, "Ta": 14, "Te": 16}, "density_g_per_cm3": 6.368, "youngs_modulus_gpa": 63.151, "mean_coordination": 4.867, "mean_bond_length_angstrom": 1.967, "formation_energy_ev_per_atom": -2.071, "static_dielectric_constant": 19.784, "refractive_index": 2.133, "tauc_gap_ev": 3.725, "bulk_modulus_gpa": 44.273, "shear_modulus_gpa": 25.015, "electronic_dielectric_constant": 4.312, "hse06_gap_between_levels_at_gamma_ev": 3.504, "failures": [], "structure_from_the_learned_potential": {"cubic_cell_side_angstrom": 11.301, "positions_angstrom": {"O": [[2.816, 3.925, 2.11], [4.306, 0.977, 9.942], [6.443, 8.842, 5.709], [1.78, 7.783, 8.404], [7.988, 4.084, 7.262], [3.898, 6.818, 5.008], [5.633, 0.031, 5.243], [3.482, 1.196, 7.04], [1.797, 0.414, 8.768], [9.582, 6.078, 1.716], [0.004, 10.85, 1.243], [10.247, 7.524, 7.6], [1.564, 3.039, 8.143], [5.344, 2.126, 3.583], [9.368, 1.497, 7.981], [7.009, 8.461, 9.51], [2.782, 9.873, 6.858], [11.229, 6.796, 10.191], [0.881, 7.913, 1.44], [6.448, 1.785, 8.384], [4.319, 0.926, 1.397], [4.313, 3.395, 8.5], [10.88, 4.24, 9.799], [9.123, 1.252, 0.961], [9.234, 4.38, 3.882], [8.159, 0.101, 9.705], [9.694, 8.863, 0.832], [0.424, 3.851, 3.464], [7.204, 9.929, 3.139], [6.569, 4.428, 9.628], [9.939, 0.098, 6.11], [5.959, 2.608, 6.022], [4.602, 7.963, 7.626], [0.871, 9.464, 10.287], [5.318, 4.853, 4.094], [5.399, 4.994, 6.783], [0.114, 5.093, 7.258], [6.193, 10.692, 0.095], [10.784, 2.87, 5.818], [0.028, 10.012, 7.732], [8.962, 1.591, 3.73], [1.74, 5.135, 5.178], [8.766, 6.623, 10.536], [5.72, 10.375, 8.392], [7.145, 8.164, 1.026], [4.96, 3.339, 0.511], [7.461, 7.001, 7.313], [2.003, 1.25, 1.764], [8.07, 9.92, 7.417], [3.307, 6.866, 1.735], [9.612, 9.24, 9.487], [4.701, 8.141, 0.119], [0.52, 4.901, 0.916], [2.986, 5.77, 7.292], [10.588, 0.403, 9.919], [6.161, 5.706, 0.897], [1.507, 9.92, 3.218], [11.01, 6.388, 4.0], [2.43, 2.693, 10.62], [3.133, 0.547, 4.225], [7.022, 2.053, 10.898], [9.5, 5.761, 5.823], [3.485, 3.205, 5.252], [2.723, 9.878, 0.816], [7.44, 3.334, 2.068], [8.768, 4.123, 0.036], [4.69, 10.152, 2.602]], "Ta": [[3.289, 2.523, 0.959], [0.033, 8.23, 8.959], [6.074, 0.384, 9.638], [9.505, 10.804, 8.157], [3.147, 2.043, 8.811], [8.348, 8.376, 10.887], [10.205, 5.428, 11.239], [11.244, 4.704, 5.256], [2.857, 10.983, 2.5], [4.319, 1.506, 5.301], [6.403, 8.617, 7.71], [3.863, 5.088, 5.649], [6.246, 3.653, 7.848], [6.687, 4.011, 0.166]], "Te": [[2.893, 7.7, 6.749], [9.163, 6.25, 3.557], [8.949, 1.775, 10.409], [8.995, 5.939, 7.653], [1.501, 11.171, 6.954], [9.197, 1.849, 6.042], [2.674, 8.009, 0.328], [6.524, 3.436, 4.249], [6.051, 0.023, 1.89], [5.493, 7.355, 1.663], [11.07, 9.229, 2.222], [1.172, 4.762, 8.778], [1.463, 5.203, 2.576], [7.243, 10.373, 4.973], [9.322, 2.759, 2.318], [0.903, 11.238, 10.848]]}}, "structure_relaxed_by_dft": {"cubic_cell_side_angstrom": 11.377, "positions_angstrom": {"O": [[2.777, 3.907, 2.092], [4.36, 0.996, 10.001], [6.486, 8.992, 5.793], [1.78, 7.846, 8.447], [8.041, 4.067, 7.294], [3.932, 6.863, 5.076], [5.633, 0.053, 5.27], [3.464, 1.185, 7.067], [1.862, 0.344, 8.827], [9.698, 6.126, 1.719], [11.368, 10.878, 1.189], [10.308, 7.553, 7.679], [1.55, 3.014, 8.24], [5.336, 2.15, 3.611], [9.405, 1.563, 8.109], [7.104, 8.495, 9.567], [2.735, 9.929, 6.804], [11.299, 6.824, 10.257], [0.94, 7.964, 1.412], [6.5, 1.797, 8.434], [4.379, 0.935, 1.413], [4.335, 3.355, 8.505], [10.948, 4.258, 9.864], [9.12, 1.223, 0.994], [9.188, 4.437, 3.839], [8.242, 0.118, 9.795], [9.797, 8.866, 0.844], [0.409, 3.9, 3.527], [7.239, 10.058, 3.229], [6.585, 4.44, 9.67], [10.03, 0.179, 6.269], [5.975, 2.623, 6.047], [4.659, 8.045, 7.708], [0.888, 9.512, 10.349], [5.3, 4.862, 4.141], [5.45, 5.024, 6.833], [0.136, 5.1, 7.342], [6.271, 10.823, 0.111], [10.8, 2.938, 5.869], [0.023, 10.066, 7.804], [8.818, 1.631, 3.77], [1.764, 5.195, 5.255], [8.821, 6.676, 10.63], [5.814, 10.449, 8.48], [7.189, 8.254, 1.024], [5.0, 3.359, 0.504], [7.552, 7.08, 7.326], [2.044, 1.211, 1.713], [8.163, 9.991, 7.523], [3.372, 6.953, 1.718], [9.697, 9.3, 9.568], [4.764, 8.205, 0.1], [0.496, 4.868, 0.915], [3.061, 5.823, 7.37], [10.689, 0.388, 9.974], [6.198, 5.77, 0.853], [1.541, 9.979, 3.164], [11.07, 6.387, 4.036], [2.465, 2.675, 10.677], [3.144, 0.559, 4.211], [7.094, 2.092, 10.929], [9.587, 5.774, 5.883], [3.489, 3.233, 5.303], [2.779, 9.94, 0.785], [7.439, 3.338, 2.024], [8.805, 4.183, 0.027], [4.753, 10.232, 2.575]], "Ta": [[3.327, 2.521, 0.941], [0.046, 8.28, 9.032], [6.143, 0.419, 9.71], [9.593, 10.895, 8.245], [3.162, 2.019, 8.861], [8.431, 8.443, 10.97], [10.256, 5.464, 11.3], [11.349, 4.763, 5.331], [2.914, 11.05, 2.485], [4.305, 1.522, 5.324], [6.478, 8.698, 7.78], [3.892, 5.121, 5.701], [6.286, 3.675, 7.887], [6.726, 4.055, 0.148]], "Te": [[2.968, 7.728, 6.823], [9.239, 6.282, 3.542], [9.016, 1.775, 10.531], [9.061, 6.006, 7.691], [1.49, 11.229, 7.012], [9.239, 1.925, 6.214], [2.743, 8.072, 0.309], [6.513, 3.455, 4.29], [6.105, 0.055, 1.909], [5.551, 7.415, 1.639], [11.205, 9.269, 2.19], [1.161, 4.737, 8.865], [1.431, 5.183, 2.554], [7.264, 10.524, 5.042], [9.279, 2.732, 2.359], [0.914, 11.285, 10.897]]}}, "run_times": ["melt and quench on the learned potential PET-MAD-S 1.6 (with VASP's single points, to correct its pressure), 6 runs (97 to 104 atoms): 8,537 to 15,334 s each on 4 vCPUs (AMD EPYC).", "r²SCAN+rVV10 relaxation in VASP, 6 runs (97 to 104 atoms): 404 to 969 s each on 16 vCPUs (AMD EPYC, Intel Xeon).", "r²SCAN response to a field in VASP, 4 runs (97 to 104 atoms): 1,326 to 2,143 s each on 16 vCPUs (AMD EPYC, Intel Xeon).", "r²SCAN+rVV10 force constants in VASP, 4 runs (97 to 104 atoms): 377 to 992 s each on 16 vCPUs (AMD EPYC, Intel Xeon).", "r²SCAN+rVV10 elastic constants in VASP, 5 runs (97 to 104 atoms): 1,110 to 1,377 s each on 16 vCPUs (AMD EPYC).", "HSE06 levels in VASP, 4 runs (97 to 104 atoms): 191 to 315 s each on 16 vCPUs (AMD EPYC, Intel Xeon).", "r²SCAN optical spectrum in VASP, 4 runs (97 to 104 atoms): 431 to 1,059 s each on 16 vCPUs (AMD EPYC, Intel Xeon).", "r²SCAN response to a field in VASP (again, by damped steps, as the Born charges had missed their sum rule) (97 atoms): 4,778 s on 16 vCPUs (AMD EPYC).", "r²SCAN+rVV10 elastic constants in VASP, with no result: 973 s on 16 vCPUs (AMD EPYC)."]}